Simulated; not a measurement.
{"formula": "Sr2TeS", "space_group": "P4/mmm", "property": "Bader charges", "method": {"name": "r²SCAN+rVV10, with Bader's analysis of the density", "program": "our DFT code", "known_error": "In our tests on over 100 crystals, our DFT code's and VASP's mean charges of an element differed by 0.01 e in the median, and by about 0.3 e at most, in perchlorates, where our DFT code's match a calculation with all the electrons."}, "notes": ["A Bader charge is not an oxidation state: in a salt it's usually smaller, and in an alloy it also counts how the atoms share the space.", "Our own script averages the atoms' charges, and gives any maximum of the density on a bond between two like atoms of a non-metal or metalloid to those atoms.", "The values leave out spin–orbit coupling.", "The remaining notes are on the crystal's structure and ground state.", "The gap in r²SCAN+rVV10 is typically 20 to 30% too narrow, by our tests.", "With spin–orbit coupling a gap in r²SCAN+rVV10 is usually too narrow, so it needn't be nearer the real one than the gap without."], "values": {"mean_charges_e": {"Sr": 1.5, "Te": -1.45, "S": -1.55}, "mean_basin_volumes_Å3": {"Sr": 20.0, "Te": 48.5, "S": 41.2}}, "structure": {"cell": {"a": 4.51, "c": 6.38}, "sites": [["Sr", "1a", 0, 0, 0], ["Sr", "1d", 0.5, 0.5, 0.5], ["Te", "1b", 0, 0, 0.5], ["S", "1c", 0.5, 0.5, 0]], "relaxed_in": "r²SCAN+rVV10", "starting_structure": "a calculated one from the Open Quantum Materials Database"}, "ground_state": {"method": "r²SCAN+rVV10", "program": "our DFT code", "energy_above_hull_meV_per_atom": 106, "magnetic_order": "none"}, "run_times": {"this_property": ["Our DFT code, r²SCAN+rVV10 single point with Bader charges (4 atoms, 256 k-points): 9 s on 4 vCPUs (Intel Xeon)."]}}